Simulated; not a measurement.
{"formula": "BaLaAuO3", "space_group": "Cmcm", "property": "effective masses", "method": {"name": "r²SCAN without spin–orbit coupling or phonons, as the bare bands' conductivity masses, averaged over each edge's carriers at 300 K", "program": "The DFT code and BoltzTraP2 26.3.1", "known_error": "In our tests against HSE06 with spin–orbit coupling, r²SCAN's mean masses were 8% off for the electrons of 12 semiconductors and 13% off for the holes of nine, which were mostly too light."}, "notes": ["A carrier's mass is the harmonic mean over directions.", "The distance to the next band is the least at one k-point, among the states within 0.1 eV of the edge.", "Spin–orbit coupling on its heavy atoms can change the masses markedly.", "Values are capped at 50 mₑ. A heavier mass is only rough, and the interpolation's noise can make it far too light.", "Coordinates of k are in the reciprocal axes of the conventional cell.", "The remaining notes are on the crystal's structure and ground state.", "In our tests on compounds of Rh, Ir, Pd, Pt or Au with oxygen or a halogen, the gap in r²SCAN was typically 30 to 50% narrower than HSE06's, which may itself be too wide.", "With spin–orbit coupling a gap in r²SCAN is usually too narrow, so it needn't be nearer the real one than the gap without."], "caution": "Some of these results are doubtful; see the notes after them.", "structure": {"cell": {"a": 3.993, "b": 13.954, "c": 8.786}, "sites": [["Ba", "4c", 0, 0.3153, 0.25], ["La", "4a", 0, 0, 0], ["Au", "4c", 0, 0.6142, 0.25], ["O", "4c", 0, 0.929, 0.25], ["O", "8f", 0, 0.3895, 0.5227]], "relaxed_in": "r²SCAN", "starting_structure": "a calculated one from the Open Quantum Materials Database"}, "values": {"electron_mass_mₑ": 1.0, "electron_masses_by_direction_mₑ": {"along a": 0.41, "along c": 1.8, "along b": "over 50"}, "electron_density_of_states_mass_mₑ": 3.0, "effective_density_of_conduction_states_at_300_K_per_cm3": 1.3e+20, "conduction_bottom_at": "zone-boundary point k = (0.5, 0.5, 0)", "distance_to_the_next_conduction_band_eV": 0.42, "hole_mass_mₑ": 2.3, "hole_masses_by_direction_mₑ": {"along c": 0.9, "along a": 8.5, "along b": 12}, "hole_density_of_states_mass_mₑ": 6.4, "effective_density_of_valence_states_at_300_K_per_cm3": 4e+20, "valence_top_at": "near k = (0.14, 0, 0)", "distance_to_the_next_valence_band_eV": 0.04}, "ground_state": {"method": "r²SCAN", "program": "dft", "energy_above_hull_meV_per_atom": 70, "magnetic_order": "none"}, "notes_on_the_results": {"notes": ["Electrons, whose edge lies at the zone-boundary point k = (0.5, 0.5, 0): 0.41 mₑ along a, 1.83 along c and 51 along b, with a harmonic mean of 1.00. Their density-of-states mass, with all bands and valleys, is 2.95 mₑ. At the edge's own wavevector, the next band lies 0.74 eV higher. Among the states within 0.1 eV of the edge, that vertical distance falls to about 0.42 eV.", "HSE06 puts the valence top at Γ, so the holes' masses may differ from these."]}, "run_times": {"this_property": ["r²SCAN single point with band energies, 2 runs (12 atoms, 40 k-points): 11 s (bands at 1 k-point) and 21 s (bands at 64 k-points) on 4 vCPUs (AMD EPYC).", "r²SCAN single point with band energies, 4 runs (12 atoms, 40 k-points): from 15 s (bands at 259 k-points) to 20 s (bands at 320 k-points) on 16 vCPUs (AMD EPYC), summing to 69 s.", "BoltzTraP2, band interpolation and Boltzmann transport (12 atoms, 6 bands, 568 irreducible k-points): 5 s on 4 vCPUs (AMD EPYC).", "Together these used 21 vCPU-minutes."]}}